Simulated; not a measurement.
{"material": "amorphous Al₅₁Ta₄₉ oxide", "nominal_atomic_percent": {"Al": 17.06, "O": 66.56, "Ta": 16.39}, "how_its_cells_were_made": "The learned potential PET-MAD-S 1.6 cooled 6 melts of about 102 atoms (starting temperature 3900 to 4300 K) at 85 to 94 K/ps, with its pressure corrected to DFT's, to 45% of their starting temperature, and then to 300 K in a few ps. VASP, in r²SCAN+rVV10 without spin, then relaxed each glass's atoms and volume at 0 K. Springs kept the hot anions from pairing. So fast a quench leaves more disorder than a real glass has, and the composition may really crystallise or unmix.", "cells": 6, "density": {"method": "The volume that VASP's r²SCAN+rVV10 gave after the learned potential's quench.", "known_error": "It was 4% from the measured density (root mean square) in 45 oxide glasses and dense films.", "g_per_cm3": 5.84}, "thermal_conductivity": {"method": "Calculated by the harmonic theory of Allen and Feldman, in r²SCAN+rVV10 without spin, by our plane-wave PAW DFT code. That relaxed each cell's atoms again at its volume, to 0.003 eV/Å, and found its force constants by perturbation theory, at 500 eV and Γ. They were interpolated to 4×4×4 wavevectors, with the long-ranged forces of the Born charges. A mode's diffusivity sums its couplings to the others by the heat flux, and we gave that sum's delta function a Gaussian's standard deviation of 1.2 to 1.3 meV, which is four spacings of the lower half of the modes. The modes have Bose–Einstein statistics, and the structure is frozen at every temperature. Anharmonicity, the long free paths of sound waves, any electrons' heat and a film's interfaces are left out.", "known_error": "It usually reads low, and it failed its check on films. For about 55 bulk oxide glasses at room temperature, it gave a median 0.8 of the measured value, and 0.65 to 1.1 for eight in ten. About a quarter of those were measured as diffusivities, which we multiplied by our own heat capacities. For 19 oxide and nitride films the median was 0.8 too, but that range was 0.5 to 1.6, and it predicted the changes between one laboratory's films no better than assuming none. In–Zn and In–Ga–Zn oxides read 0.45 to 0.75, and no oxide of Hf or Zr could be checked. Other temperatures are nearly unchecked, and the cold values can be much lower still, as Si₃N₄'s was at 100 K.", "numerical_tests": "In tests on three to fourteen oxide cells each, other k-points, a higher cutoff or HSE06 moved the value at 300 K by under 2%. Twice the atoms moved Al₂O₃'s by 2%, and SiO₂'s by −1 ± 8%. VASP's force constants, with our own sum, agreed within 3% in two cells.", "at_300_k_w_per_m_k": 0.756, "its_standard_error_over_the_cells": 0.02, "by_cell_at_300_k_w_per_m_k": {"1": 0.782, "2": 0.81, "3": 0.669, "4": 0.768, "5": 0.776, "6": 0.728}, "thermal_diffusivity_at_300_k_mm2_per_s": 0.335, "by_temperature_w_per_m_k": {"100 K": 0.346, "150 K": 0.494, "200 K": 0.606, "250 K": 0.691, "300 K": 0.756, "400 K": 0.841, "500 K": 0.892, "600 K": 0.924}}, "minimum_thermal_conductivity": {"method": "Cahill and Pohl's formula, for comparison, with the speeds of sound from Voigt's averages of VASP's r²SCAN+rVV10 elastic constants. For those a learned potential proposed how the ions follow a strain.", "known_error": "For about 75 oxides and nitrides, the value at 300 K was a median 1.0 times the measured one, and 0.7 to 1.6 for eight in ten. Such cells' Young's moduli average about a fifth under the measured ones, so the speeds are probably a tenth low.", "longitudinal_and_transverse_speeds_km_per_s": [4.89, 2.69], "at_300_k_w_per_m_k": 0.94, "at_high_temperature_w_per_m_k": 1.0}, "thermodynamics": {"method": "Our harmonic sums over the same r²SCAN+rVV10 modes of our DFT code, at constant volume.", "known_error": "They weren't checked against measurements. They leave out anharmonicity, expansion, the glass transition and the configurational entropy.", "heat_capacity_j_per_g_k": {"100 K": 0.145, "150 K": 0.225, "200 K": 0.292, "250 K": 0.345, "300 K": 0.386, "400 K": 0.442, "500 K": 0.475, "600 K": 0.497}, "vibrational_entropy_at_300_k_j_per_k_and_mole_of_atoms": 17.2, "zero_point_energy_mev_per_atom": 80.5}, "vibrations": {"method": "Our sums over the same harmonic r²SCAN+rVV10 modes and Allen–Feldman diffusivities of our DFT code, with the cells pooled. A participation ratio is 1 where all atoms share a mode's energy equally.", "known_error": "They weren't checked against measurements. In four cells of various glasses, VASP's wavenumbers agreed within about 5 cm⁻¹ (root mean square). So small a cell describes the lowest band poorly, and overstates a localised mode's participation ratio.", "columns": ["per cent of the modes", "their mean diffusivity in mm²/s", "per cent of the conductivity at 300 K", "their mean participation ratio at Γ", "per cent of the infrared intensity at Γ, by the Born charges of every cell"], "by_wavenumber_per_cm": {"0 to 100": [7.9, 0.553, 18.6, 0.19, 0.5], "100 to 200": [13.8, 0.36, 20.4, 0.31, 2.6], "200 to 300": [15.3, 0.366, 21.4, 0.41, 8.2], "300 to 400": [13.9, 0.312, 14.9, 0.39, 11.0], "400 to 500": [11.8, 0.259, 9.1, 0.33, 13.1], "500 to 600": [10.5, 0.215, 5.6, 0.27, 15.8], "600 to 700": [8.3, 0.223, 3.8, 0.23, 19.0], "700 to 800": [6.8, 0.279, 3.1, 0.22, 15.3], "800 to 900": [5.8, 0.28, 2.1, 0.2, 9.1], "900 to 1000": [4.8, 0.223, 1.1, 0.13, 4.3], "1000 to 1100": [0.9, 0.046, 0.0, 0.04, 1.0], "1100 to 1200": [0.1, 0.015, 0.0, 0.02, 0.1]}}, "dielectric_response": {"method": "Perturbation theory in r²SCAN+rVV10 by our DFT code, on a shifted 2×2×2 mesh, with the ions' part from the harmonic modes at Γ. One soft mode can dominate that part in a cell, so these are medians over every cell.", "known_error": "These weren't themselves checked against measurements. In 356 oxide cells both constants were a median 2% above those of a method in VASP, whose static constant erred by about 25% against measured oxides. That one was 1.6 to 1.8 times too high for five of nine films with much La or Zr, and only 0.4 to 0.6 of the four highest measured constants, those of Nb₂O₅, SrTa₂O₆, LaLuO₃ and a bismuth borate.", "electronic_dielectric_constant": 3.51, "static_dielectric_constant": 12.7, "mean_born_charges_e": {"Al": 3.09, "O": -2.13, "Ta": 5.42}}, "run_times": ["r²SCAN+rVV10 relaxation, perturbation theory with a field and Allen–Feldman sums in our DFT code, 6 runs (101 to 102 atoms): 401 to 514 s each on 16 vCPUs (AMD EPYC)."]}